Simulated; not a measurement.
{"formula": "Mg2VI6", "space_group": "P-31m", "property": "refractive index and optical absorption", "method": {"name": "r²SCAN+U+rVV10 by independent particles, moved to HSE06's gap, without excitons, local fields, phonons or spin–orbit coupling", "program": "dft", "known_error": "We have no test on magnets, and in our tests on 54 other crystals with direct gaps over 1.2 eV, it missed the refractive index measured below the gap by 3% on average."}, "notes": ["In a magnet one shift for all transitions is crude, and those within an ion's own shell, which colour many such crystals, are missing. Local fields would lower the index and the absorption most for light polarised perpendicular to its layers. In our tests on four layered semiconductors, that index less the one within the layers was 0.2 to 0.6 too high, so a large birefringence may be half the real one, and a small one many times too small or of the wrong sign. If p, d or f levels of I form a band edge, spin–orbit coupling mixes them, which can brighten a weak or forbidden transition, though not one that parity forbids, and can shrink the spread between polarisations.", "The onsets share the error of HSE06's gap. In our tests on 44 magnetic insulators of 3d metals, HSE06 missed the measured gap, mostly an edge of absorption, by 0.7 eV on average, and was usually too wide.", "The remaining notes are on the crystal's structure and ground state.", "In our tests on five chlorides and bromides, the gap in r²SCAN with a U was up to 1.5 eV too narrow.", "r²SCAN+U+rVV10 can choose the wrong magnetic order, or give one to a crystal that really has none."], "caution": "Some of these results are doubtful; see the notes after them.", "structure": {"cell": {"a": 7.154, "c": 6.845}, "sites": [["Mg", "2c", "1/3", "2/3", 0], ["V", "1a", 0, 0, 0], ["I", "6k", 0.3286, 0, 0.2413]], "relaxed_in": "r²SCAN+U+rVV10 (U = 1 eV on V)", "starting_structure": "a guess, made by putting other elements into another crystal's structure, and relaxing or resizing it with learned potentials"}, "values": {"refractive_index_at_long_wavelengths": 2.05, "electronic_permittivity": 4.2, "refractive_index_at_589_nm": 2.11, "refractive_index_at_589_nm_by_polarisation": {"across c": 2.13, "along c": 2.07}, "birefringence_at_long_wavelengths": 0.045, "birefringence_at_589_nm": 0.053, "abbe_number": 26, "onset_of_direct_absorption_at_1_per_μm_eV": 4.16, "onset_above_band_gap_eV": 0.2, "onset_of_direct_absorption_at_10_per_μm_eV": 4.87, "direct_absorption_at_589_nm_per_μm": 0, "efficiency_of_an_ideal_solar_cell_0.5_μm_thick_by_direct_absorption_percent": 0.0}, "ground_state": {"method": "r²SCAN+U+rVV10", "program": "dft", "energy_above_hull_meV_per_atom": 0, "magnetic_order": "antiferromagnetic"}, "notes_on_the_results": {"notes": ["Every transition is moved up by 0.93 eV, which makes the least direct gap 4.02 eV, as in HSE06. The band gap in HSE06 is 3.96 eV, and without phonons nothing is absorbed between the two.", "The transition across r²SCAN+U+rVV10's least direct gap is forbidden or nearly so: its Kane energy 2|p|²/m is under 0.01 eV. The first transition at that point whose mean Kane energy is 1 eV or more lies 1.15 eV higher.", "Some polarisation reaches 1 per μm at 4.14 eV, but from 4.31 to 4.56 eV none does, and only at 4.64 eV do they all. By axis, it is first reached at 4.15 eV across c and 4.63 eV along c. In between, the strongest absorption falls back to 0.02 per μm, at 4.46 eV.", "Up to 11 eV, the mean ε₂, smoothed by 0.1 eV, has peaks of 6.6 at 6.6 eV and 9.1 at 8.0 eV.", "The order of its spins splits polarisations that the given structure makes alike, so the spread of the onsets is unsure, and the birefringence may owe something to that order.", "A weaker band lies below the main absorption, and the onset at 1 per μm may be either's."]}, "run_times": {"this_property": ["HSE06 single point with band energies (18 atoms, 12 k-points, bands at 4 k-points, spin-polarised): 1.8 min on 16 vCPUs (Intel Xeon).", "r²SCAN+U+rVV10 single point with independent-particle optics (18 atoms, 96 k-points, 249 bands, k·p interpolation between the k-points, spin-polarised): 3.0 min on 16 vCPUs (AMD EPYC).", "r²SCAN+U+rVV10 single point with independent-particle optics (18 atoms, 96 k-points, 1 k-point for the optics, 53 empty bands, spin-polarised): 1.8 min on 16 vCPUs (AMD EPYC).", "Together these used 1.8 vCPU-hours."]}}